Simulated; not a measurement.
{"formula": "K3PoF", "space_group": "Pm-3m", "property": "refractive index and optical absorption", "method": {"name": "r²SCAN with spin–orbit coupling, by independent particles, with the shift that would give HSE06's gap without the coupling, and without excitons, local fields or phonons", "program": "dft", "known_error": "In our tests it missed 15 measured gaps of compounds of Tl, Pb or Bi by 0.4 eV on average, mostly too low, and eight refractive indices were 4% too high."}, "notes": ["Each transition is smeared by 0.1 eV, which limits how well an onset is placed.", "The remaining notes are on the crystal's structure and ground state.", "Nearly all the compounds of Po from which the hull is built are copies of like elements' compounds, so a missing competing phase is likelier than usual.", "Without spin–orbit coupling, the gap in r²SCAN+rVV10 of a compound of Pb, Bi or Po can be far wider than the real one, as it is in PbTe and Bi₂Te₃.", "With spin–orbit coupling a gap in r²SCAN+rVV10 is usually too narrow, so it needn't be nearer the real one than the gap without."], "caution": "Some of these results are doubtful; see the notes after them.", "values": {"refractive_index_at_long_wavelengths": 2.02, "electronic_permittivity": 4.08, "refractive_index_at_589_nm": 2.26, "abbe_number": null, "onset_of_direct_absorption_at_1_per_μm_eV": 2.17, "onset_above_band_gap_eV": 0.03, "onset_of_direct_absorption_at_10_per_μm_eV": 3.21, "direct_absorption_at_589_nm_per_μm": 0, "efficiency_of_an_ideal_solar_cell_0.5_μm_thick_by_direct_absorption_percent": 18.4}, "structure": {"cell": {"a": 5.281}, "sites": [["K", "3c", 0, 0.5, 0.5], ["Po", "1a", 0, 0, 0], ["F", "1b", 0.5, 0.5, 0.5]], "relaxed_in": "r²SCAN+rVV10", "starting_structure": "a guess, made by putting other elements into another crystal's structure, with its cell estimated from like compounds, by learned potentials and a fit to DFT's volumes"}, "ground_state": {"method": "r²SCAN+rVV10", "program": "dft", "energy_above_hull_meV_per_atom": 0, "magnetic_order": "none"}, "notes_on_the_results": {"notes": ["Every transition is moved up by 0.19 eV, which without the coupling would make the least direct gap 2.74 eV, as in HSE06. The coupling narrows r²SCAN's least direct gap by 0.61 eV, to 1.95 eV, which the shift makes 2.14 eV. It narrows r²SCAN's band gap by 0.61 eV, and the same change turns the 2.74 eV in HSE06 into 2.14 eV.", "Up to 9 eV, the mean ε₂, smoothed by 0.1 eV, has peaks of 7.3 at 5.2 eV, 3.2 at 7.0 eV and 1.9 at 8.0 eV.", "The index rises by 0.1451 from 656 to 486 nm, for an Abbe number of 8.7, which doesn't count, since the crystal absorbs at or near those wavelengths.", "Sunlight (AM1.5G) offers 11.8 mA/cm² above the band gap of 2.14 eV, of which a film 500 nm thick on a mirror, with no reflection at its front, absorbs 10.9. With only the radiative loss of a perfect absorber with that gap, a film's efficiency would be 18.4%.", "Without the coupling, by the same functional and shift, absorption would reach 1 per μm at 2.75 eV, which is 0.01 eV above its band gap of 2.74 eV; the index at 589 nm would be 2.12; a film's efficiency would be 7.6%."]}, "run_times": {"this_property": ["r²SCAN single point, 2 runs (5 atoms): 4 s (54 k-points) and 5 s (256 k-points) on 4 vCPUs (AMD EPYC).", "r²SCAN single point with band energies, 2 runs (5 atoms, 54 k-points): 4 s (bands at 2 k-points) and 6 s (bands at 36 k-points) on 4 vCPUs (AMD EPYC).", "HSE06 single point with band energies (5 atoms, 54 k-points, bands at 2 k-points): 10 s on 16 vCPUs (AMD EPYC).", "r²SCAN+SOC single point with band energies (5 atoms, 54 k-points, with a search for the band edges over many further k-points): 11 s on 16 vCPUs (AMD EPYC).", "r²SCAN+SOC single point with independent-particle optics (5 atoms, 108 k-points, 23,328-point k-mesh for the optics, 54 empty bands): 6.7 min on 16 vCPUs (AMD EPYC).", "r²SCAN single point with independent-particle optics (5 atoms, 108 k-points, 23,328-point k-mesh for the optics, 27 empty bands): 45 s on 16 vCPUs (AMD EPYC).", "r²SCAN single point with independent-particle optics (5 atoms, 108 k-points, 27 empty bands, k·p interpolation between the k-points): 11 s on 4 vCPUs (AMD EPYC).", "Together these used 2.1 vCPU-hours."]}}